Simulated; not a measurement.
{"formula": "Y", "space_group": "Fmm2", "property": "a calculation that gave no result", "of": {"calculation": "a calculation of field gradients", "settings": {"element": "Y", "spin_orbit": false}}, "method": {"name": "a calculation of field gradients, for the crystal as relaxed in r²SCAN", "program": "dft"}, "caution": "The crystal's structure or ground state is in some doubt; see the notes after the results.", "structure": {"cell": {"a": 3.691, "b": 17.63, "c": 6.181}, "sites": [["Y", "4a", 0, 0, 0], ["Y", "8c", 0, 0.1641, 0.3399]], "relaxed_in": "r²SCAN", "starting_structure": "a calculated one from the Open Quantum Materials Database"}, "ground_state": {"method": "r²SCAN", "program": "dft", "energy_above_hull_meV_per_atom": 49, "magnetic_order": "antiferromagnetic"}, "notes_on_the_results": {"notes": ["The electrons settled in another state when they were calculated again.", "The remaining notes are on the crystal's structure and ground state.", "Another structure of this formula, a measured one (COD 9010984) in space group P6_3/mmc, lies 49 meV per atom below the crystal.", "DFT often gives a metal weak moments that the real one lacks, so this one's may not be real.", "In its magnetic order, a distortion shifts atoms by up to 0.01 Å, which is averaged out in the structure that is given."]}, "run_times": {"this_calculation": ["r²SCAN single point with electric field gradients, 2 runs (12 atoms, 648 k-points, spin-polarised): 25 to 40 min each on 16 vCPUs (Intel Xeon)."]}}